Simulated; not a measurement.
{"step": "HI* → H* + I*", "covered_by": "I*, 10 in the cell, or 7.3 a nm²", "face": "γ-TiAl(110)", "about": "Part of a network of reactions for the thermal atomic layer deposition of TiAl on itself. The slab was cut from the crystal at rev-vdW-DF2's lattice (a = 2.808, c = 4.064 Å), and is 8.4 Å thick, with its lowest 57% of atoms held and Al outermost. Its indices are those of the usual four-atom cell, whose a is √2 times that one. In rev-vdW-DF2 it had the lowest surface energy, by only 1 to 3%, of 8 endings of 5 low-index faces that aren't polar, each in its smallest cell, at chemical potentials midway between those of the film's equilibria with its two neighbouring solids. In rev-vdW-DF2's tests of this slab with Cl, CO and an adatom, a finer k-mesh than the energies' moved an energy of adsorption by up to 0.02 eV (1.3%), a wider cell (where the site was the same) by 0.02 eV (1.4%), and more held layers by 0.09 eV (6.0%), where the percentages are of those energies' mean size. The film is taken to be this form of the crystal, though it may grow in another, or be amorphous. The clean slab has no moment in rev-vdW-DF2, but r²SCAN+rVV10 has a magnetic state that is 5 meV an atom lower, which isn't used.", "method": "Plane-wave PAW DFT in our DFT code. rev-vdW-DF2 made the structures and vibrations, from starts that learned potentials proposed, and r²SCAN+rVV10, optB88-vdW and RPBE are single points on those structures. optB88-vdW is close kin to rev-vdW-DF2, so their agreement shows little. RPBE has no dispersion, so it binds large fragments too weakly, to the slab and to each other. A star marks what is adsorbed. Energies are electronic, with no zero-point energy unless they say so. PET-MAD ran with D3 dispersion. The slab is Al48Ti36, with its lowest 48 atoms held, in a cell of 1.37 nm² by 27.5 Å, with a dipole correction. Its k-mesh is 2×2 shifted for structures and 3×3 for energies, which are extrapolated from a Gaussian smearing of 0.2 eV. Each energy had a search for lower electronic states. rev-vdW-DF2's also tested for a magnet, and the other methods have spin only where it found one. In a bond or a structure the slab's atoms are marked (s) and the layer's (l), and z is from the slab's highest atom under the layer alone. Atoms count as bonded within 1.22 times the sum of their covalent radii plus 0.1 Å, and hollows of different stacking aren't told apart. Wavenumbers are with the slab held still, so by the reduced mass the stretch of a bond to one of its atoms is too low, by up to about half where that atom is much the lighter. The layer is held still too, so the stretch of a heavy atom's bond to one of its light atoms can be several times too low. The layer's copies are spectators, and whatever the equation names is added to them. Every structure has that same count, which stay whole on the slab but are arranged anew, and its energy is taken against the layer alone, as its own search arranged it, which needn't be the lowest way. What is added can squeeze the spectators into the rest of a small cell, which can cost more than on a wide face at this coverage. Only a metal atom that is added, bare or in a complex, may bond to spectators, and not if one of its ligands is their like. Any other bond to one counts as another species, and so as another step. Whether such a layer would form, or last at a process's temperature, isn't tested here. Each reactant and product is at its lowest found, in a cell of its own with the whole layer.", "the_layer_alone_in_rev-vdW-DF2": {"copies_by_their_bonds": {"I to 1 Al": 4, "I to 2 Al": 4, "I to 1 Al and 2 Ti": 1, "I to 2 Al and 2 Ti": 1}, "it_rebuilds_the_face": "It moves atoms of the slab by up to about 1.8 Å."}, "search": "The learned potential PET-MAD began 18 scans and 40 guesses with the bonds half made, tried tops in 112 further arrangements of the spectators, and refined the lowest. DFT tried 2 of its lowest paths, and a lower one may exist. Moves between sites, of the spectators too, are taken to be faster than the step.", "known_errors": ["Against 15 barriers of small molecules on Ru, Rh, Ir and NiAl, derived from measurements (three are those of functionals that match molecular beams, one of them RPBE), the mean absolute error was 0.41 eV (46% of the mean size) in rev-vdW-DF2, 0.50 (55%) in r²SCAN+rVV10, 0.35 (39%) in optB88-vdW and 0.16 (18%) in RPBE. On average rev-vdW-DF2 put the 7 from the gas 0.56 eV (77%) too low, the 5 splittings on the surface 0.29 eV (31%) too low and the 3 recombinations 0.28 eV (22%) too high. In rev-vdW-DF2, 29 differences between them of over 0.2 eV (0.87 on average) were 58% off, and 86% had the right sign. So rev-vdW-DF2 missed our pass mark (0.2 eV and 25%, with differences under 50% off and 85% right in sign). RPBE met it. Trends between faces are barely tested. No measured case had a halogen, a precursor or a large ligand, or was on Mo or a silicide.", "That check is of clean faces. Among spectators only two values were checked, water's binding among O on Ru and CO's barrier to burning among O on Rh (with 0.44 of a layer, against the measured 0.5), and the mean absolute error was 0.18 eV (20% of the mean size) in rev-vdW-DF2, 0.33 (37%) in r²SCAN+rVV10, 0.18 (21%) in optB88-vdW and 0.27 (30%) in RPBE. These are too few for a pass.", "A lower arrangement may exist. A fragment that is no step's reactant has seldom had such a start.", "Of 161 random states and tops on covered faces, a search twice as long from another seed found one lower by over 0.1 eV for 29 (18%), by 1.12 eV at most, and only a higher one for 25. It found one for 1 of the 2 that had none.", "In 14 random cases with no spin in the narrower cells, VASP's r²SCAN+rVV10 gave the saddles' heights over their two ends within 0.008 eV of this program's on average (1.0% of their mean size), and 0.04 eV at worst."], "outcome": "The top is a saddle that was converged on DFT's forces, with a negative curvature along its mode. DFT relaxations from its two sides gave the structures before and after it. Those could stop at 0.05 eV/Å, so either may be a shelf and no true minimum.", "top_above_the_reactants_eV": {"covered": {"rev-vdW-DF2": 0.45, "r²SCAN+rVV10": 0.49, "optB88-vdW": 0.46, "RPBE": 0.81, "range": "0.36 eV, 65% of their mean size (0.04 eV without RPBE)"}}, "top_above_the_free_molecule_eV": {"covered": {"rev-vdW-DF2": 0.14, "r²SCAN+rVV10": 0.17, "optB88-vdW": 0.08, "RPBE": 0.95, "range": "0.87 eV, 260% of their mean size (0.09 eV without RPBE)", "signs": "agree"}}, "top_above_the_products_eV": {"covered": {"rev-vdW-DF2": 2.12, "r²SCAN+rVV10": 2.42, "optB88-vdW": 1.73, "RPBE": 1.71, "range": "0.71 eV, 36% of their mean size (0.69 eV without RPBE)"}}, "reaction_energy_eV": {"covered": {"rev-vdW-DF2": -1.67, "r²SCAN+rVV10": -1.93, "optB88-vdW": -1.27, "RPBE": -0.9, "range": "1.03 eV, 71% of their mean size (0.66 eV without RPBE)", "signs": "agree"}, "clean": {"rev-vdW-DF2": -1.74, "r²SCAN+rVV10": -1.87, "optB88-vdW": -1.74, "RPBE": -1.58}}, "rates": {"about": "By transition-state theory, at kT/h over the highest in free energy of the top and the two sides, with no tunnelling, diffusion or count of equivalent paths. Where two fragments meet, a constant is per site, and is to be multiplied by both coverages. The adsorbate's atoms vibrate harmonically on a rigid slab, with imaginary modes and those under 50 cm⁻¹ raised to that, which understates the entropy of what is loosely bound. They leave out the layer's own vibrations and the entropy of its arrangements.", "°C": [200, 300, 400], "forward": {"rev-vdW-DF2_zero_point_change_to_the_top_eV": -0.05, "rev-vdW-DF2_prefactor_over_the_top_at_300_°C_per_s": "2.7e+12", "log10_rate_constant_per_s": {"rev-vdW-DF2": [8.1, 8.9, 9.4], "r²SCAN+rVV10": [7.7, 8.5, 9.1], "optB88-vdW": [8.0, 8.8, 9.4], "RPBE": [4.3, 5.8, 6.8], "range": [3.8, 3.1, 2.6], "range_without_RPBE": [0.4, 0.4, 0.3]}}, "backward": {"rev-vdW-DF2_zero_point_change_to_the_top_eV": -0.1, "rev-vdW-DF2_prefactor_over_the_top_at_300_°C_per_s": "4.9e+13", "log10_rate_constant_per_s": {"rev-vdW-DF2": [-7.9, -4.1, -1.4], "r²SCAN+rVV10": [-11.1, -6.7, -3.6], "optB88-vdW": [-3.8, -0.7, 1.5], "RPBE": [-3.6, -0.5, 1.7], "range": [7.5, 6.2, 5.3], "range_without_RPBE": [7.3, 6.0, 5.1]}}, "from_the_gas": {"about": "Of an ideal gas that is trapped at every collision, and then either leaves or takes this step, on 15 sites a nm². It assumes a free way to where the path begins, which may be a ready hole in the layer, so the real chance may be orders of magnitude lower.", "collisions_per_site_and_s_at_10_Pa": [7100.0, 6500.0, 6000.0], "log10_chance_per_collision_if_the_way_in_is_free": {"rev-vdW-DF2": [-3.5, -3.2, -2.9], "r²SCAN+rVV10": [-3.9, -3.5, -3.2], "optB88-vdW": [-2.9, -2.7, -2.5], "RPBE": [-12.2, -10.3, -9.0], "range": [9.3, 7.6, 6.5], "range_without_RPBE": [1.0, 0.8, 0.7]}}}, "in_rev-vdW-DF2": {"apart": {"HI*": "it lies clear of the slab", "H*": "H to 1 Al and 2 Ti", "I*": "I to 2 Al and 1 Ti"}, "along_the_path": {"before": {"eV_against_the_top_on_the_structures_mesh": -0.44, "parting_I1–H2_Å": 1.65, "bonded": "it lies clear of the slab"}, "top": {"eV_against_the_top_on_the_structures_mesh": 0.0, "parting_I1–H2_Å": 2.25, "bonded": "H to 1 Al"}, "after": {"eV_against_the_top_on_the_structures_mesh": -1.31, "parting_I1–H2_Å": 3.48, "bonded": "I to 1 Al; H to 2 Al and 1 Ti"}}, "at_the_top": {"bonds_to_the_slab_Å": {"H2–Al(s)": [1.73]}, "bader_charge_e": -0.79, "bader_charges_e": {"I1": -0.32, "H2": -0.47}, "work_function_eV": {"the_layer_alone": 4.79, "with_it": 5.03}, "wavenumbers_cm-1": "463i 40 56 61 526 1173", "to_the_nearest_spectators_Å": ["I1–I(l) 3.63", "I1–I(l) 3.69", "I1–I(l) 3.70"], "structure_Å": "I1 0.00 0.00 2.40; H2 0.43 0.84 0.36; Al(s) -0.33 0.43 -1.13; I(l) 1.54 -2.16 -0.07; I(l) -2.78 1.07 0.23; I(l) -0.17 3.62 1.67"}}, "notes": ["The clean face's top is no saddle.", "In RPBE the reactant lies above the free molecule at this structure, so barriers and rates from that state mean little there."], "doubts": ["Some of these results are doubtful; see the notes after them."], "notes_on_the_results": {"doubts": ["HI*, with the layer, moves an atom of the slab by about 2.3 Å, so it doesn't simply lie on the face as that was cut.", "H*, with the layer, moves an atom of the slab by about 2.08 Å, so it doesn't simply lie on the face as that was cut.", "In rev-vdW-DF2 3 of 5 starts of H* didn't stay as they were. The lowest of those moved an atom of the surface by 2.4 Å, 0.07 eV below the given state, which may be short-lived.", "I*, with the layer, moves an atom of the slab by about 2.23 Å, so it doesn't simply lie on the face as that was cut.", "The top, with the layer, moves an atom of the slab by about 2.24 Å, so it doesn't simply lie on the face as that was cut.", "The top is taken against the reactant's rearranged layer too."]}, "run_times": ["a search for a fragment's layers with the learned potential PET-MAD (98 atoms): 3,513 s on 16 vCPUs (AMD EPYC).", "anneals by molecular dynamics, and relaxations with a learned potential, and not DFT (94 atoms): 126 s on one shared H100.", "relaxations with a learned potential, and not DFT (94 atoms): 2 s on one shared H100.", "rev-vdW-DF2 relaxation of a slab in our DFT code, 5 runs (94 atoms): 125 to 272 s each on 16 vCPUs (AMD EPYC).", "rev-vdW-DF2 single point on a slab in our DFT code, with a search for lower electronic states, 6 runs (94 to 96 atoms): 28 to 562 s each on 16 vCPUs (AMD EPYC, Intel Xeon).", "a search for a fragment's poses with the learned potential PET-MAD (86 atoms): 133 s on 16 vCPUs (AMD EPYC).", "a search for a step's saddles with the learned potential PET-MAD, 2 runs (86 to 96 atoms): 1,718 to 2,213 s each on 16 vCPUs (AMD EPYC, Intel Xeon).", "a search for a fragment's poses among spectators with the learned potential PET-MAD (96 atoms): 705 s on 16 vCPUs (AMD EPYC).", "rev-vdW-DF2 search for a saddle and its ends in our DFT code, with the learned potential PET-MAD choosing the steps (96 atoms): 1,483 s on 16 vCPUs (Intel Xeon).", "r²SCAN+rVV10 single point on a slab in our DFT code, with a search for lower electronic states, 3 runs (94 to 96 atoms): 144 to 691 s each on 16 vCPUs (AMD EPYC, Intel Xeon).", "optB88-vdW single point on a slab in our DFT code, with a search for lower electronic states, 3 runs (94 to 96 atoms): 53 to 149 s each on 16 vCPUs (AMD EPYC, Intel Xeon).", "RPBE single point on a slab in our DFT code, with a search for lower electronic states, 3 runs (94 to 96 atoms): 43 to 53 s each on 16 vCPUs (AMD EPYC).", "rev-vdW-DF2 force constants of an adsorbate by finite differences in our DFT code (96 atoms): 299 s on 16 vCPUs (Intel Xeon)."]}